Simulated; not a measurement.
{"formula": "Y2RuAg", "space_group": "Fm-3m", "property": "relaxed structure and formation energy", "method": {"name": "r²SCAN", "program": "dft", "known_error": "On alloys and other crystals with few anions or none in our tests, it missed measured formation enthalpies by 0.05 eV per atom and volumes by 1.5% on average. Its competing phases and elements may have used any of our builds. Put on one zero, their energies agreed within 0.13 meV per atom in nine of ten, but about one magnetic run in fifty ended in another state."}, "notes": ["A learned potential took the relaxation's first steps, and DFT finished it. No distortion of lower symmetry was looked for, except any that an order of spins or orbitals brings, so the crystal may be unstable against one.", "The hull is built from a list of measured and predicted phases of these elements, in the same method. Most of those were relaxed by a learned potential and then loosely by DFT, which in a few left the potential's cell as it was.", "In our tests the cohesive energies of 22 transition metals missed by 0.4 eV per atom on average, and a compound carries its elements' errors in proportion.", "The states at the Fermi level are averaged over about 0.1 eV.", "The formation energy is relative to hcp Y (ferromagnetic in r²SCAN, unlike the real metal; the moments lower that metal by about 40 meV per Y atom), hcp Ru and fcc Ag.", "The relaxed crystal is itself among the listed phases, one from the Materials Project."], "caution": "Some of these results are doubtful; see the notes after them.", "structure": {"cell": {"a": 6.995}, "sites": [["Y", "8c", 0.25, 0.25, 0.25], ["Ru", "4a", 0, 0, 0], ["Ag", "4b", 0.5, 0.5, 0.5]], "relaxed_in": "r²SCAN", "before_relaxation": {"source": "a calculated one from the Open Quantum Materials Database", "space_group": "Fm-3m", "cell": {"a": 7.02}, "sites": [["Y", "8c", 0.25, 0.25, 0.25], ["Ru", "4a", 0, 0, 0], ["Ag", "4b", 0.5, 0.5, 0.5]]}}, "values": {"formation_energy_eV_per_atom": -0.337, "energy_above_hull_meV_per_atom": 58, "cohesive_energy_eV_per_atom": 4.69, "band_gap_eV": 0.0, "states_at_fermi_level_per_eV_per_atom": 0.54, "unenhanced_sommerfeld_coefficient_mJ_per_K2_per_mol_of_atoms": 1.27, "density_g_per_cm3": 7.51, "volume_Å3_per_atom": 21.39, "magnetic_order": "none", "dimensions_of_bonding": 3, "is_polar": false, "nearest_neighbours_Å": {"Y–Ag": 3.03, "Y–Ru": 3.03}, "neighbours": {"Y": "4 Ru at 3.03 Å, 4 Ag at 3.03 Å and 6 Y at 3.50 Å", "Ru": "8 Y at 3.03 Å and 6 Ag at 3.50 Å", "Ag": "8 Y at 3.03 Å and 6 Ru at 3.50 Å"}, "lowest_mixture_of_other_formulas": [{"formula": "Y3Ru2Ag", "space_group": "P4/mmm", "share_of_atoms": 0.75, "formation_energy_eV_per_atom": -0.375, "structure_is_from": "Alexandria"}, {"formula": "YAg", "space_group": "Pm-3m", "share_of_atoms": 0.25, "formation_energy_eV_per_atom": -0.323, "structure_is_from": "the Materials Project"}], "energy_above_that_mixture_meV_per_atom": 25}, "notes_on_the_results": {"notes": ["The crystal lies 58 meV per atom above another structure of this formula, one from OQMD in space group P4/mmm. That structure has a formation energy of −0.395 eV per atom and 21.8 Å³ per atom, and is listed with 4 atoms in its primitive cell. On its own mesh of k-points, that structure's gap is zero in r²SCAN.", "No lower state came from starting with parallel or opposed spins."]}, "run_times": {"relaxation_and_ground_state": ["The learned potential PET-MAD, first guess at the structure, which DFT may not use (4 atoms): 11 s on 4 vCPUs (AMD EPYC).", "r²SCAN single point, 9 runs: from 4 s (4 atoms, 8×8×8 k-mesh, light settings) to 28 s (8 atoms, 256 k-points, spin-polarised, light settings) on 4 vCPUs (Intel Xeon), summing to 95 s.", "r²SCAN relaxation, 2 runs (4 atoms, 4 steps): 8 s (432 k-points) and 21 s (14×14×14 k-mesh) on 4 vCPUs (Intel Xeon).", "r²SCAN single point with band energies (4 atoms, 8×8×8 k-mesh, bands at 96 k-points): 13 s on 4 vCPUs (Intel Xeon).", "Together these used 9.9 vCPU-minutes."]}}